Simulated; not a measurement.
{"formula": "Ag2PdF5", "space_group": "C2/c", "property": "band gap", "method": {"name": "HSE06, without phonons or spin–orbit coupling", "program": "dft", "known_error": "In our one test on a magnet of a 4d or 5d metal HSE06's gap was about 2 eV wider than the measured one, and in 44 magnetic insulators of 3d metals it missed by 0.7 eV on average."}, "notes": ["HSE06's band edges were sought on its k-mesh, at points where the ground state's bands lie at or near their edges, and where its own levels pointed to a narrower gap. So a place that symmetry doesn't fix is usually taken from those bands, and is only rough.", "Excitations within a partly filled d shell can absorb light far below this gap.", "Coordinates of k are in the reciprocal axes of the conventional cell.", "The remaining notes are on the crystal's structure and ground state.", "r²SCAN can choose the wrong magnetic order, or give one to a crystal that really has none."], "values": {"band_gap_eV": 2.74, "gap_type": "indirect, but nearly direct", "valence_top_at": "near k = (0.64, 0.38, −0.51)", "conduction_bottom_at": "zone-boundary point k = (0.5, 0.5, 0)", "least_direct_gap_eV": 2.76, "least_direct_gap_at": "zone-boundary point k = (0.5, 0.5, −0.5)", "sizes_of_the_largest_moments_within_atomic_spheres_μB": {"Pd": 0.59}}, "structure": {"cell": {"a": 10.949, "b": 5.51, "c": 8.239, "beta": 112.91}, "sites": [["Ag", "8f", 0.1464, 0.4764, 0.3236], ["Pd", "4a", 0, 0, 0], ["F", "4e", 0, 0.1034, 0.25], ["F", "8f", 0.1353, 0.2506, 0.041], ["F", "8f", 0.1431, 0.2419, 0.5992]], "relaxed_in": "r²SCAN", "starting_structure": "a calculated one from the Alexandria database"}, "ground_state": {"method": "r²SCAN", "program": "dft", "energy_above_hull_meV_per_atom": 0, "band_gap_eV": 1.11, "magnetic_order": "antiferromagnetic"}, "run_times": {"this_property": ["HSE06 single point with band energies (16 atoms, 30 k-points, bands at 6 k-points, spin-polarised): 61 s on 16 vCPUs (AMD EPYC)."]}}